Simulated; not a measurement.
{"formula": "CuAg4", "space_group": "P4/nmm", "property": "Bader charges", "method": {"name": "r²SCAN, with Bader's analysis of the density", "program": "our DFT code", "known_error": "In our tests on over 100 crystals, our DFT code's and VASP's mean charges of an element differed by 0.01 e in the median, and by about 0.3 e at most, in perchlorates, where our DFT code's match a calculation with all the electrons."}, "notes": ["Sites are numbered by element in the order of the structure's list, and are given only where an element's atoms differ by 0.05 e or more.", "A Bader charge is not an oxidation state: in a salt it's usually smaller, and in an alloy it also counts how the atoms share the space.", "Our own script averages the atoms' charges, and gives any maximum of the density on a bond between two like atoms of a non-metal or metalloid to those atoms.", "Electrons between the atoms, as in an electride, count as an atom's unless the density has a maximum there."], "structure": {"origin_choice": 2, "cell": {"a": 2.892, "c": 19.272}, "sites": [["Cu", "2c", 0.25, 0.25, 0.0353], ["Ag", "2c", 0.25, 0.25, 0.2329], ["Ag", "2c", 0.25, 0.25, 0.4466], ["Ag", "2c", 0.25, 0.25, 0.6602], ["Ag", "2c", 0.25, 0.25, 0.8744]], "relaxed_in": "r²SCAN", "starting_structure": "a calculated one from the Open Quantum Materials Database"}, "values": {"mean_charges_e": {"Cu": 0.05, "Ag": -0.01}, "charges_of_unlike_sites_e": {"Ag1": 0.0, "Ag2": 0.0, "Ag3": 0.0, "Ag4": -0.05}, "mean_basin_volumes_Å3": {"Cu": 12.2, "Ag": 17.1}}, "ground_state": {"method": "r²SCAN", "program": "our DFT code", "energy_above_hull_meV_per_atom": 32, "magnetic_order": "none"}, "run_times": {"this_property": ["Our DFT code, r²SCAN single point with Bader charges (10 atoms, 576 k-points): 50 s on 4 vCPUs (Intel Xeon)."]}}